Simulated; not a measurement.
{"formula": "KBaCrO4", "space_group": "Pnma", "property": "band gap", "method": {"name": "HSE06, without phonons or spin–orbit coupling", "program": "dft", "known_error": "In our tests on 44 magnetic insulators of 3d metals, HSE06 missed the measured gap, mostly an edge of absorption, by 0.7 eV on average, and was usually too wide."}, "notes": ["HSE06 can hold up moments and open a false gap in a compound that is really a metal, as many with one d electron or a mixed valence are.", "The remaining notes are on the crystal's structure and ground state.", "r²SCAN+U can choose the wrong magnetic order, or give one to a crystal that really has none."], "caution": "The crystal's structure or ground state is in some doubt; see the notes after the results.", "values": {"band_gap_eV": 2.13, "gap_type": "direct", "valence_top_at": "Γ", "conduction_bottom_at": "Γ", "least_direct_gap_eV": 2.13, "sizes_of_the_largest_moments_within_atomic_spheres_μB": {"Cr": 0.77}}, "structure": {"cell": {"a": 7.755, "b": 5.822, "c": 10.368}, "sites": [["K", "4c", 0.1597, 0.25, 0.0807], ["Ba", "4c", 0.4894, 0.25, 0.8066], ["Cr", "4c", 0.2321, 0.25, 0.4189], ["O", "4c", 0.0138, 0.25, 0.4238], ["O", "4c", 0.3011, 0.25, 0.5751], ["O", "8d", 0.1946, 0.5134, 0.8407]], "relaxed_in": "r²SCAN+U (U = 1 eV on Cr)", "starting_structure": "a guess, made by putting other elements into another crystal's structure, and relaxing or resizing it with learned potentials"}, "ground_state": {"method": "r²SCAN+U", "program": "dft", "energy_above_hull_meV_per_atom": 0, "band_gap_eV": 0.38, "magnetic_order": "ferromagnetic", "kind_of_order_is_decided_in_this_method": false}, "notes_on_the_results": {"notes": ["Both edges belong to the majority spin.", "The remaining notes are on the crystal's structure and ground state.", "The magnetic order is undecided, since the lowest states are too close to rank with confidence.", "The gap depends on the order: in r²SCAN+U and on the same k-points, another state, with opposed spins and no net moment, has a gap that is 0.30 eV wider."]}, "run_times": {"this_property": ["HSE06 single point with band energies (28 atoms, 18 k-points, bands at 6 k-points, spin-polarised): 99 s on 16 vCPUs (Intel Xeon)."]}}